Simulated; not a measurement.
{"formula": "C", "space_group": "Fd-3m", "property": "point defect", "of": {"defect": "Y on C's site"}, "method": {"name": "DD-RSH-CAM supercell at one k-point, with the atoms relaxed from where r²SCAN left them after a search in PBEsol, and corrected for its size", "program": "VASP 6.6.1, with our DFT code for the band gap and the permittivities, and pydefect 0.10.1 for the correction", "known_error": "This sort of defect wasn't checked systematically, but donors' levels deeper than 0.1 eV were 0.4 eV from measured ones on average, and anion vacancies' 0.2 eV; those tests had no relaxation in the hybrid. This method failed a later check on impurities of many sorts, though it would have passed without the cases in Ge. It missed 6 of 24 measured levels, and we allowed at most a fifth. With each missed one put at a band edge, it was off by 19% of the gap on average, and a guess of mid-gap by 28%. That leaves out 82 more, which it hadn't settled or hadn't been run for. Of the 17 in hosts other than Ge it missed 3, and was off by 14%, against that guess's 25%."}, "notes": ["VASP then relaxed the perfect cell and five of the defect's structures in DD-RSH-CAM, on the same lattice. The perfect cell's atoms hardly moved. The valence-band top is the perfect cell's highest level, moved by r²SCAN's step from its k-point to the true top, and the gap of 5.6 eV is DD-RSH-CAM's by our DFT code. DD-RSH-CAM's share of exact exchange falls from 100% at short range to 17% at long range, which is the inverse of the crystal's electronic permittivity, and is half way between at 0.3 Å.", "Only the nearest neighbours are listed, so longer bonds may be left out.", "The remaining notes are on the crystal's structure and ground state.", "A real form can lie above another if it is made at high pressure or temperature. DFT can also misrank two forms, as r²SCAN puts rutile above anatase, and hcp Co above bcc.", "The gap in r²SCAN is typically 20 to 30% too narrow, by our tests."], "caution": "Some of these results are doubtful; see the notes after them.", "values": {"stable_charges": null, "transition_levels": null}, "structure": {"origin_choice": 2, "cell": {"a": 3.56}, "sites": [["C", "8a", 0.125, 0.125, 0.125]], "relaxed_in": "r²SCAN", "starting_structure": "a measured one from the Crystallography Open Database"}, "ground_state": {"method": "r²SCAN", "program": "our DFT code", "energy_above_hull_meV_per_atom": 113, "magnetic_order": "none"}, "notes_on_the_results": {"notes": ["Charges from +3 to −1 were calculated, in a supercell of 128 atoms whose images lie 10.1 Å apart. There, at one mean-value k-point, away from Γ, VASP relaxed 17 defect structures with PBEsol, and then, with r²SCAN, the best at each charge that the defect held. A relaxation stops, often at its first step in the second functional, once it is predicted to gain under 4 meV more in the first or 8 meV in the second, and that gain is counted. One that runs out of steps may have up to 50 meV left. The size correction (after Kumagai and Oba) uses a static permittivity of 5.8.", "The defect's levels aren't settled, since at a charge of +1 a run didn't finish or didn't settle. The study goes on without counting those runs of the defect, so none of the numbers below is settled.", "As the Fermi level rises through the gap, the defect's charge goes from +2 to +1, then 0, then −1. (+2/+1) lies 0.32 eV above the valence-band top and 5.25 eV below the conduction-band bottom. (+1/0) lies 1.62 eV above the valence-band top and 3.95 eV below the conduction-band bottom. (0/−1) lies 3.06 eV above the valence-band top and 2.51 eV below the conduction-band bottom.", "Counting from the valence-band top, the study from r²SCAN's energies, in HSE06's gap of 5.3 eV, has (+2/+1) at 0.32 eV; (+1/0) at 1.54 eV; (0/−1) at 2.93 eV. That puts (+2/+1) 4.99 eV, (+1/0) 3.76 eV and (0/−1) 2.37 eV below HSE06's conduction-band bottom.", "At a charge of −1, it has 4 C at 1.94 to 1.99 Å, where C had 4 C at 1.54 Å. At a charge of 0, with one unpaired electron and 76% of the atoms' spin on one Y and two C, it has 4 C at 1.92 to 2.03 Å, where C had 4 C at 1.54 Å, and lies 0.3 Å off the site. At a charge of +1, it has 4 C at 1.89 to 2.06 Å, where C had 4 C at 1.54 Å, and lies 0.4 Å off the site. At a charge of +2, with one unpaired electron and 64% of the atoms' spin on one C and one Y, it has 6 C at 1.90 to 2.32 Å, where C had 4 C at 1.54 Å, and lies 0.4 Å off the site.", "The defect's own relaxation in DD-RSH-CAM gained 0.02 eV at +3, 0.07 eV at +2, 0.02 eV at +1, 0.01 eV at 0 and 0.01 eV at −1.", "At a charge of −1 the defect can capture a hole from the valence-band top, which frees 3.06 eV. Its luminescence isn't settled, since its levels aren't, so these numbers are only for information. The atoms then move, by 2.1 amu^½ Å in mass-weighted distance, and give 0.41 eV to phonons, so the emission peaks at 2.65 eV. By the forces that set off that motion, the phonons' mean energy is 67 meV, and so the Huang–Rhys factor is 6.1. That makes the band 0.39 eV wide at half its height in the cold, and 0.42 eV at 300 K. The two states' parabolas cross 4.3 eV up, which is the classical barrier to capture without light. Any error in DD-RSH-CAM's gap passes into these energies.", "At a charge of +1 at least one starting structure didn't settle, or rearranged the whole cell, and is left out.", "No functional gave this defect settled charges or levels, so there are none to compare.", "Across a series of dopants on C's site in this crystal, r²SCAN, HSE06 and DD-RSH-CAM agree on the trend of the levels that all three give as values. Among 16 dopants, 226 pairs of those levels have the same charges and lie at least 5% of the gap apart in some functional, and all three put 226 of these pairs in the same order. That leaves out any level that one of them doesn't settle, on which they may agree less. On whether a dopant can turn positive, negative, both or neither anywhere in the gap, they agree for 14 of the 15 whose stable charges all three give.", "The remaining notes are on the crystal's structure and ground state.", "Another structure of this formula, a measured one (COD 1200018) in space group R-3m, whose strongest bonds, judged by their lengths, form layers, lies 113 meV per atom below the crystal."]}, "run_times": {"this_property": ["Our DFT code, r²SCAN DFPT permittivity and Born charges with their ground state (2 atoms, 9×9×9 k-mesh, further k-points of its own for the field's response): 3 s on 4 vCPUs (Intel Xeon 6975P-C).", "Our DFT code, RPA@r²SCAN dielectric matrix at one q-point with its ground state (2 atoms, 3×3×3 k-mesh, 101 empty bands, 150 eV screening cutoff): 1 s on 4 vCPUs (AMD EPYC).", "Our DFT code, DD-RSH-CAM single point (2 atoms, 432 k-points): 1 s on 16 vCPUs (AMD EPYC).", "Our DFT code, DD-RSH-CAM's screened stand-in single point with band energies (2 atoms, 432 k-points, bands at 2 k-points): 2 s on 16 vCPUs (AMD EPYC).", "Our DFT code, r²SCAN single point (2 atoms, 9×9×9 k-mesh): 3 s on 4 vCPUs (AMD EPYC).", "Our DFT code, HSE06 single point with band energies (2 atoms, 432 k-points, bands at 2 k-points): 3 s on 16 vCPUs (Intel Xeon).", "Our DFT code, r²SCAN single point with band energies (2 atoms, 12×12×12 k-mesh, bands at 4 k-points): 2 s on 4 vCPUs (AMD EPYC).", "Our DFT code, r²SCAN DFPT Γ-point phonons, permittivity and Born charges with their ground state (2 atoms, 9×9×9 k-mesh, further k-points of its own for the field's response): 4 s on 4 vCPUs (AMD EPYC).", "pydefect, finite-size charge corrections, 23 runs: 1 to 3 s each on 4 vCPUs (AMD EPYC), summing to 52 s.", "Its runs, timed or not, include those on the perfect crystal, and the semilocal search for the defect's structures."]}}